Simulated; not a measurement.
{"material": "amorphous Ga₀.₆Nb₀.₄O₁.₉ on 4H-SiC", "family": "amorphous insulators on GaN and silicon carbide", "design": {"channel": "4H-SiC", "host": "Ga", "guest": "Nb", "share": 0.4, "nitrogen": 0}, "what": "one cell of amorphous Ga₀.₆Nb₀.₄O₁.₉", "formula": "Ga23Nb15O72", "method": "Quenched from the melt with the learned potential PET-MAD, which also gave the vibrations, and relaxed with its cell in r²SCAN (our DFT code). The gap with vibrations is from one snapshot, so its difference from the gap at rest is noisy. A gap is at Γ. It passes over one filled level for every 20 anions, and up to as many empty ones that are spread over fewer than ten atoms. The optical permittivity is from r²SCAN in VASP.", "check_against_measurements": {"summary": "Barriers for holes were compared with 18 photoemission values from three groups, mostly of simple oxides on GaN. A change of insulator within one group's values was 0.63 eV off, against 1.03 eV for predicting no change, but among the metal oxides alone it was hardly better than predicting no change. Barriers for electrons failed the same check (1.6 eV off, no better than no change), and oxynitrides, the interface's own dipole and the other properties are unchecked.", "properties": {"barrier for holes": {"bar": "missed, with an error in a change of 0.63 eV, where 0.5 was allowed and predicting no change gives 1.03", "least_change_taken_as_resolved": "0.65 eV"}}, "failed": {"barrier for electrons": "an error in a change of 1.63 eV, against a bar of 0.50 and 1.60 for predicting no change"}}, "known_limit": "Against 12 measured cases on GaN and SiC, ten of this method's conduction edges were within about 0.8 eV, as often high as low. MgO's was about 3 eV too low, and that of an oxide of Al and Ti 1.5 eV too high. So a change in the barrier for electrons between insulators was no better than predicting none.", "caveats": ["By our own rule, a cell is partly crystallised if its cations' strongest Bragg peak is over half a perfect crystal's. Glassy ones have 0.15 to 0.4 of it, and some lie between.", "The hybrid's gaps of these glasses can miss those of real films by about 2 eV either way. Silica's is 9.9 eV against a measured 8.9 (Afanas'ev and Stesmans, 2000), and MgO's barriers on GaN are 2.3 eV for holes and 0.1 for electrons, against a measured 1.2 and 2.8 (Supardan and colleagues, 2019)."], "quench_ps": 15.0, "partly_crystallised": false, "density_g_cm3": 4.299, "optical_permittivity_zz": 3.571, "gap_ev": {"r2scan": 3.907, "hse06": 4.942, "dielectric_dependent_pbe0": 5.996, "dielectric_dependent_pbe0_with_vibrations": 5.743}, "cations": {"Ga": {"anions_around": 4.478, "median_bond_angstrom": 1.879}, "Nb": {"anions_around": 5.933, "median_bond_angstrom": 1.99}}, "largest_force_left_ev_angstrom": 0.054, "structure_from_learned_potential": {"lattice_angstrom": [[11.757, 0.0, 0.0], [0.0, 11.757, 0.0], [0.0, 0.0, 11.757]], "sites_fractional": [["Nb", 0.8352, 0.5829, 0.4154], ["O", 0.629, 0.7001, 0.875], ["O", 0.7397, 0.8445, 0.7424], ["Nb", 0.5617, 0.0195, 0.3772], ["Ga", 0.3809, 0.5159, 0.3635], ["Nb", 0.1163, 0.7127, 0.0303], ["O", 0.8947, 0.4146, 0.4123], ["Ga", 0.7258, 0.8141, 0.3816], ["Ga", 0.7997, 0.9287, 0.1764], ["O", 0.6069, 0.4377, 0.9779], ["Ga", 0.9939, 0.0172, 0.5067], ["O", 0.3517, 0.0714, 0.7662], ["O", 0.697, 0.5309, 0.4618], ["Ga", 0.4991, 0.1088, 0.7981], ["Ga", 0.0276, 0.2514, 0.0656], ["Ga", 0.1193, 0.7614, 0.7647], ["O", 0.0956, 0.2762, 0.4579], ["O", 0.8995, 0.1498, 0.5484], ["Ga", 0.4383, 0.7881, 0.4127], ["O", 0.9187, 0.5894, 0.5584], ["O", 0.4752, 0.3944, 0.3848], ["O", 0.5433, 0.4391, 0.595], ["O", 0.0717, 0.873, 0.1064], ["Nb", 0.965, 0.7445, 0.5728], ["O", 0.2109, 0.985, 0.925], ["O", 0.4103, 0.7868, 0.8307], ["Ga", 0.2536, 0.6694, 0.5468], ["O", 0.416, 0.9769, 0.4277], ["O", 0.5027, 0.696, 0.0864], ["O", 0.5558, 0.7236, 0.6405], ["O", 0.5662, 0.196, 0.676], ["O", 0.1163, 0.4351, 0.2457], ["O", 0.7318, 0.6188, 0.067], ["O", 0.8893, 0.3123, 0.107], ["Nb", 0.582, 0.812, 0.767], ["Nb", 0.2394, 0.4294, 0.1229], ["O", 0.7455, 0.6824, 0.2986], ["O", 0.9128, 0.923, 0.5988], ["O", 0.1637, 0.7025, 0.2255], ["O", 0.8735, 0.9261, 0.9276], ["Ga", 0.2565, 0.9723, 0.4275], ["O", 0.1432, 0.3455, 0.0337], ["O", 0.8664, 0.5247, 0.2454], ["O", 0.2061, 0.8832, 0.7108], ["Nb", 0.197, 0.0337, 0.7619], ["Nb", 0.8367, 0.3655, 0.2483], ["O", 0.8199, 0.7497, 0.4859], ["O", 0.0694, 0.8115, 0.9118], ["O", 0.2792, 0.7798, 0.0477], ["O", 0.7309, 0.9588, 0.3163], ["Ga", 0.457, 0.3182, 0.6446], ["O", 0.4591, 0.6296, 0.4424], ["O", 0.4189, 0.799, 0.2534], ["Ga", 0.3467, 0.6372, 0.8188], ["O", 0.3488, 0.5509, 0.2162], ["O", 0.7152, 0.2878, 0.5231], ["Nb", 0.5959, 0.602, 0.9937], ["O", 0.4456, 0.5483, 0.8993], ["O", 0.2373, 0.5582, 0.4298], ["O", 0.5191, 0.2115, 0.9129], ["O", 0.6796, 0.8633, 0.101], ["O", 0.9793, 0.6538, 0.0742], ["O", 0.1854, 0.9174, 0.3002], ["Ga", 0.121, 0.571, 0.3198], ["O", 0.1521, 0.0332, 0.5346], ["O", 0.5301, 0.996, 0.2217], ["O", 0.1595, 0.1765, 0.6964], ["O", 0.8989, 0.8125, 0.2221], ["O", 0.3486, 0.27, 0.5433], ["Ga", 0.2047, 0.1937, 0.5472], ["Ga", 0.8457, 0.6643, 0.1655], ["Ga", 0.9372, 0.2753, 0.4666], ["Nb", 0.4708, 0.3643, 0.9244], ["O", 0.2037, 0.5663, 0.0549], ["O", 0.2991, 0.3286, 0.2684], ["Ga", 0.3259, 0.6994, 0.1744], ["Nb", 0.0558, 0.828, 0.2978], ["O", 0.4005, 0.3563, 0.782], ["Ga", 0.1644, 0.2619, 0.3135], ["O", 0.5814, 0.8457, 0.4281], ["Ga", 0.3291, 0.8786, 0.9341], ["O", 0.8977, 0.0346, 0.1222], ["O", 0.3513, 0.6068, 0.6592], ["O", 0.2647, 0.1476, 0.3877], ["Ga", 0.6244, 0.3928, 0.4411], ["O", 0.4578, 0.9349, 0.0068], ["O", 0.299, 0.8042, 0.4809], ["Ga", 0.9577, 0.1023, 0.249], ["O", 0.7885, 0.0802, 0.7363], ["O", 0.0253, 0.9974, 0.7987], ["O", 0.5283, 0.173, 0.3814], ["O", 0.557, 0.967, 0.779], ["O", 0.6678, 0.0408, 0.5151], ["O", 0.3725, 0.3662, 0.0468], ["O", 0.0361, 0.1269, 0.9779], ["Nb", 0.0217, 0.9703, 0.9797], ["O", 0.0822, 0.1862, 0.2046], ["O", 0.9766, 0.9904, 0.3513], ["O", 0.9578, 0.772, 0.7318], ["Ga", 0.4965, 0.5873, 0.5913], ["Nb", 0.5247, 0.8649, 0.1269], ["Ga", 0.3926, 0.2538, 0.3826], ["O", 0.0007, 0.661, 0.3589], ["O", 0.0539, 0.8337, 0.4623], ["O", 0.197, 0.6601, 0.8584], ["Nb", 0.868, 0.94, 0.7624], ["O", 0.6882, 0.3599, 0.2862], ["O", 0.886, 0.221, 0.3222], ["O", 0.1186, 0.6824, 0.6202], ["Nb", 0.7178, 0.1524, 0.6049]]}, "structure_after_r2scan": {"lattice_angstrom": [[11.571, 0.221, 0.166], [0.221, 11.681, -0.04], [0.166, -0.04, 11.864]], "sites_fractional": [["Nb", 0.8312, 0.5863, 0.4167], ["O", 0.6299, 0.684, 0.8646], ["O", 0.7393, 0.8411, 0.7651], ["Nb", 0.561, 0.0213, 0.3722], ["Ga", 0.3875, 0.521, 0.3628], ["Nb", 0.1211, 0.7074, 0.0322], ["O", 0.8913, 0.4187, 0.4108], ["Ga", 0.7352, 0.8239, 0.374], ["Ga", 0.799, 0.9339, 0.1659], ["O", 0.6196, 0.431, 0.9652], ["Ga", 0.9901, 0.0085, 0.5085], ["O", 0.3459, 0.0742, 0.7687], ["O", 0.6911, 0.5367, 0.4704], ["Ga", 0.4962, 0.1075, 0.788], ["Ga", 0.0344, 0.25, 0.0709], ["Ga", 0.119, 0.7614, 0.7686], ["O", 0.0803, 0.2779, 0.4615], ["O", 0.8957, 0.1428, 0.551], ["Ga", 0.4409, 0.793, 0.4069], ["O", 0.9181, 0.5927, 0.5564], ["O", 0.4738, 0.3938, 0.3919], ["O", 0.5439, 0.4355, 0.5959], ["O", 0.07, 0.8736, 0.112], ["Nb", 0.9635, 0.7461, 0.576], ["O", 0.2076, 0.9844, 0.9265], ["O", 0.4131, 0.7812, 0.8296], ["Ga", 0.2588, 0.6717, 0.5476], ["O", 0.4126, 0.9785, 0.4225], ["O", 0.5007, 0.6964, 0.0795], ["O", 0.5704, 0.723, 0.6338], ["O", 0.5596, 0.197, 0.6664], ["O", 0.1183, 0.4333, 0.2509], ["O", 0.7332, 0.6168, 0.066], ["O", 0.8925, 0.3167, 0.1095], ["Nb", 0.5787, 0.807, 0.7633], ["Nb", 0.2515, 0.4212, 0.126], ["O", 0.7415, 0.6838, 0.3011], ["O", 0.9058, 0.9206, 0.6061], ["O", 0.1682, 0.7003, 0.2207], ["O", 0.87, 0.9315, 0.9383], ["Ga", 0.2522, 0.9696, 0.428], ["O", 0.1556, 0.3376, 0.0414], ["O", 0.8712, 0.5283, 0.2482], ["O", 0.2063, 0.8821, 0.7146], ["Nb", 0.191, 0.035, 0.764], ["Nb", 0.8372, 0.3696, 0.2507], ["O", 0.8206, 0.7563, 0.4829], ["O", 0.0709, 0.812, 0.9176], ["O", 0.2808, 0.7788, 0.0454], ["O", 0.7262, 0.9689, 0.3062], ["Ga", 0.4466, 0.3227, 0.6433], ["O", 0.4632, 0.6339, 0.4393], ["O", 0.4205, 0.7986, 0.2494], ["Ga", 0.3509, 0.6301, 0.8166], ["O", 0.3563, 0.5464, 0.2157], ["O", 0.7282, 0.2872, 0.5215], ["Nb", 0.6014, 0.5956, 0.9874], ["O", 0.4461, 0.5435, 0.9044], ["O", 0.2405, 0.5626, 0.4292], ["O", 0.5286, 0.2058, 0.9016], ["O", 0.6809, 0.861, 0.0997], ["O", 0.9809, 0.6542, 0.0758], ["O", 0.1828, 0.9145, 0.3029], ["Ga", 0.1275, 0.5727, 0.3186], ["O", 0.1465, 0.0325, 0.5353], ["O", 0.5219, 1.0, 0.2175], ["O", 0.1498, 0.1766, 0.697], ["O", 0.8917, 0.8146, 0.2246], ["O", 0.3367, 0.2768, 0.5468], ["Ga", 0.1921, 0.1958, 0.5475], ["Ga", 0.842, 0.664, 0.1658], ["Ga", 0.9163, 0.2752, 0.4723], ["Nb", 0.4806, 0.3606, 0.92], ["O", 0.2131, 0.5597, 0.0556], ["O", 0.3025, 0.3227, 0.2663], ["Ga", 0.3401, 0.6937, 0.1635], ["Nb", 0.0537, 0.826, 0.2954], ["O", 0.3991, 0.3592, 0.7854], ["Ga", 0.1579, 0.2703, 0.3179], ["O", 0.5844, 0.8494, 0.4208], ["Ga", 0.3295, 0.8779, 0.9336], ["O", 0.9002, 0.0411, 0.1249], ["O", 0.361, 0.6098, 0.6565], ["O", 0.2591, 0.1528, 0.3929], ["Ga", 0.6263, 0.3919, 0.4467], ["O", 0.4604, 0.9336, 0.9989], ["O", 0.3, 0.8073, 0.4819], ["Ga", 0.9573, 0.1029, 0.2542], ["O", 0.7769, 0.076, 0.7367], ["O", 0.0201, 0.9986, 0.8036], ["O", 0.5288, 0.1759, 0.3876], ["O", 0.5492, 0.9625, 0.7534], ["O", 0.6691, 0.0374, 0.511], ["O", 0.3894, 0.359, 0.0506], ["O", 0.0398, 0.1292, 0.9777], ["Nb", 0.0218, 0.9717, 0.9856], ["O", 0.0826, 0.1864, 0.2105], ["O", 0.9687, 0.9878, 0.3532], ["O", 0.9572, 0.7737, 0.7378], ["Ga", 0.5108, 0.5894, 0.5825], ["Nb", 0.5226, 0.8687, 0.1242], ["Ga", 0.3877, 0.2562, 0.3886], ["O", 0.0025, 0.6657, 0.3554], ["O", 0.0496, 0.834, 0.4645], ["O", 0.198, 0.6548, 0.8588], ["Nb", 0.8648, 0.9372, 0.7729], ["O", 0.6852, 0.372, 0.2891], ["O", 0.8771, 0.2221, 0.326], ["O", 0.1205, 0.684, 0.6228], ["Nb", 0.7167, 0.1459, 0.6029]]}, "run_times": ["r²SCAN and HSE06 on the channel's crystal in our DFT code (8 atoms): 8 s on 16 vCPUs (Intel Xeon).", "melt, quench and vibrations of the glass with PET-MAD, 6 runs (110 atoms): 2,118 to 2,703 s each on 4 vCPUs (AMD EPYC).", "r²SCAN relaxation of the glass in our DFT code, 6 runs (110 atoms): 186 to 774 s each on 16 vCPUs (AMD EPYC, Intel Xeon).", "levels of the glass in our DFT code, once with HSE06 and twice with dielectric-dependent PBE0, 6 runs (110 atoms): 382 to 676 s each on 16 vCPUs (AMD EPYC, Intel Xeon).", "melt and quench of the insulator on the channel with PET-MAD, 10 runs (284 atoms): 1,337 to 2,484 s each on 16 vCPUs (AMD EPYC).", "r²SCAN relaxation of the stack in our DFT code, 10 runs (380 atoms): 254 to 841 s each on 16 vCPUs (Intel Xeon)."]}